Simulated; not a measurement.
{"series": "AlH(CH3)2* + RuCl2(CO)3* → AlH(CH3)2Cl* + RuCl(CO)3*, on the clean faces of conductors", "what_changes": "the face", "about": "These values are gathered from the members' own records, and the series may have further members that aren't given here. A pair of members is compared in the methods that have both. The methods disagree on it if two put it in opposite orders, each by more than any stated margin, and it's otherwise too close to tell if one is within that margin. Signs are counted likewise. A percentage is null where the mean size is within the margin. Agreement between methods doesn't show that they're right.", "quantities": [{"quantity": "the reaction's energy, in eV", "methods_and_checks": ["Plane-wave PAW DFT. rev-vdW-DF2 made the structures and vibrations, from starts that learned potentials proposed, and r²SCAN+rVV10, optB88-vdW and RPBE are single points on those structures. optB88-vdW is close kin to rev-vdW-DF2, so their agreement shows little, and RPBE has no dispersion, so it binds large fragments too weakly. A star marks what is adsorbed. Each fragment is alone in its cell on a clean face, where a film that grows is crowded and rough. Energies are electronic, with no zero-point energy unless they say so. Against 9 binding energies of H, O and small molecules on Ru, Rh and Ir, derived from measurements, the mean absolute error was 0.33 eV (29% of the mean size) in rev-vdW-DF2, 0.49 (43%) in r²SCAN+rVV10, 0.33 (29%) in optB88-vdW and 0.29 (25%) in RPBE. In rev-vdW-DF2, all of them were too strong. RPBE's error is mostly that of NH₃ and two alkanes, which it binds too weakly or not at all. In rev-vdW-DF2, 7 differences between them of over 0.2 eV (0.61 on average) were 25% off, and 100% had the right sign. So rev-vdW-DF2 missed our pass mark (0.2 eV and 25%, with differences under 50% off and 85% right in sign). Trends between faces are barely tested. No measured case had a halogen, a precursor or a large ligand, or was on Mo or a compound. In all 26 whole reactions that were checked against tabulated enthalpies (of metal halides, carbonyls and RuO₄), all four methods put the way from the gaseous precursor to the film too far uphill, by a mean 1.6 to 1.9 eV a molecule (47% to 57% of the mean size). Their spread doesn't show this error, and how it's shared among the steps is unknown."], "members": [{"member": "RuAl(100)", "rev-vdW-DF2": -0.78, "r²SCAN+rVV10": -0.77, "optB88-vdW": -0.64, "RPBE": -0.35}, {"member": "RuAl(110)", "rev-vdW-DF2": -0.24, "r²SCAN+rVV10": -0.34, "optB88-vdW": -0.19, "RPBE": 0.08}], "agreement": {"margin": 0.05, "all methods but RPBE": {"on_each_member's_sign": {"agree": 2, "disagree": 0}, "on_each_pair's_order": {"agree": 1, "disagree": 0}}, "all methods": {"on_each_member's_sign": {"agree": 1, "disagree": 1}, "on_each_pair's_order": {"agree": 1, "disagree": 0}}, "r²SCAN+rVV10 against rev-vdW-DF2": {"on_each_member's_sign": {"agree": 2, "disagree": 0}, "on_each_pair's_order": {"agree": 1, "disagree": 0}, "mean_difference": -0.045, "mean_absolute_difference_as_percent_of_the_mean_size": 10.8, "mean_absolute_difference_in_changes_between_members_as_percent_of_their_mean_size": 20.4}, "optB88-vdW against rev-vdW-DF2": {"on_each_member's_sign": {"agree": 2, "disagree": 0}, "on_each_pair's_order": {"agree": 1, "disagree": 0}, "mean_difference": 0.095, "mean_absolute_difference_as_percent_of_the_mean_size": 18.6, "mean_absolute_difference_in_changes_between_members_as_percent_of_their_mean_size": 16.7}, "RPBE against rev-vdW-DF2": {"on_each_member's_sign": {"agree": 1, "disagree": 1}, "on_each_pair's_order": {"agree": 1, "disagree": 0}, "mean_difference": 0.375, "mean_absolute_difference_as_percent_of_the_mean_size": 73.5, "mean_absolute_difference_in_changes_between_members_as_percent_of_their_mean_size": 20.4}}}]}